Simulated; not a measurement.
{"formula": "Ba5Re3O15Cl", "space_group": "P6_3cm", "property": "orbital make-up of the electronic states", "method": {"name": "r²SCAN, with Löwdin's projections of the states", "program": "our DFT code", "known_error": "In our tests on 61 crystals, our DFT code and VASP agreed within 0.05 eV on a centre and 1 point on a share nine times in ten, but another choice of orbitals often changes a share by 10 to 60% of itself, and typically moves a centre by 0.1 eV, or by 0.3 for an early metal's d and 0.7 for a metal's p."}, "notes": ["Our DFT code projects the states on free atoms' orbitals, made orthogonal by Löwdin's method, and our own script averages over energy, so counts and shares are approximate.", "A shell's centre is the mean energy of the middle 80% of its filled states, over all its element's atoms, and its marks are the means around their 10% and 90% points. Its count includes its share of the bonds, so a formally empty shell has one too.", "What a shell has below the lowest energy that is counted, as in the 2s bands of N, O and F, is left out, so its count can be short.", "Energies are from the valence-band top, and states are counted down to −12 eV, or −17 for Ba 5p. A shell may have gaps between its marks, so its centre is a mean and needn't be a level. Weight in a distant band can pull a mark far out, and the centre too.", "The shares of the highest filled and the lowest empty state are means over any states that are degenerate with them. Those within 0.3 eV can differ, since a flatter band nearby can outweigh that state.", "The rest of the states lies in shells that aren't named, such as most elements' outer s, or in no orbital, as between the atoms. Most metals' empty p shells aren't projected on, so their neighbours' counts and shares take in part of that weight.", "The empty d shell of Ba is projected on for the shares, and not for the counts.", "The d shell of Ba is wide enough to take in part of the neighbours' states, so its weight in the filled states can be too high.", "These states are calculated without spin–orbit coupling, which would split Ba 5p and Re 5d.", "The remaining notes are on the crystal's structure and ground state.", "The gap in r²SCAN is typically 20 to 30% too narrow, by our tests."], "values": {"filled_shells": {"Ba 5p": {"electrons_per_atom": 5.9, "centre_eV": -10.33, "lower_mark_eV": -10.7, "upper_mark_eV": -9.1}, "Re 5d": {"electrons_per_atom": 3.8, "centre_eV": -4.87, "lower_mark_eV": -5.2, "upper_mark_eV": -4.5}, "O 2p": {"electrons_per_atom": 4.9, "centre_eV": -2.35, "lower_mark_eV": -5.0, "upper_mark_eV": -0.5}, "Cl 3p": {"electrons_per_atom": 5.8, "centre_eV": -1.35, "lower_mark_eV": -1.9, "upper_mark_eV": -0.9}}, "shares_within_0.3_eV_of_the_valence_band_top_percent": {"O 2p": 95, "Ba 5d": 3, "the rest": 2}, "shares_within_0.3_eV_of_the_conduction_band_bottom_percent": {"Re 5d": 55, "O 2p": 36, "Ba 5d": 5, "the rest": 4}, "shares_of_the_highest_filled_state_percent": {"O 2p": 96, "Ba 5d": 2, "the rest": 2}, "shares_of_the_lowest_empty_state_percent": {"Re 5d": 55, "O 2p": 35, "Ba 5d": 3, "the rest": 7}}, "structure": {"cell": {"a": 10.963, "c": 7.811}, "sites": [["Ba", "4b", "1/3", "2/3", 0], ["Ba", "6c", 0.2632, 0, 0.2396], ["Re", "6c", 0.3916, 0, 0.7946], ["O", "6c", 0.2965, 0, 0.6165], ["O", "12d", 0.1304, 0.5527, 0.2551], ["O", "12d", 0.1316, 0.3897, 0.9353], ["Cl", "2a", 0, 0, 0.4565]], "relaxed_in": "r²SCAN", "starting_structure": "a calculated one from the Materials Project"}, "ground_state": {"method": "r²SCAN", "program": "our DFT code", "energy_above_hull_meV_per_atom": 0, "magnetic_order": "none"}, "notes_on_the_results": {"notes": ["The highest energy at which Ba 5p holds most of the states is −9.69 eV, and the next band begins 4.40 eV above that."]}, "run_times": {"this_property": ["Our DFT code, r²SCAN single point with density of states, 2 runs (48 atoms, 36 k-points, 252-point k-mesh for the density of states): 3.3 to 4.5 min each on 16 vCPUs (Intel Xeon).", "Of these, the runs added for the analysis of the shells (methods run: r²SCAN) used 53 vCPU-minutes.", "Of these, the runs added for the analysis of the band edges (methods run: r²SCAN) used 71 vCPU-minutes.", "A calculation may also rest on runs that weren't added for it."]}}